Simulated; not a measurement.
{"formula": "AuSbOSe", "space_group": "P2_1", "property": "effective masses", "method": {"name": "r²SCAN without spin–orbit coupling or phonons, as the bare bands' conductivity masses, averaged over each edge's carriers at 300 K", "program": "The DFT code and BoltzTraP2 26.3.1", "known_error": "In our tests against HSE06 with spin–orbit coupling, r²SCAN's mean masses were 8% off for the electrons of 12 semiconductors and 13% off for the holes of nine, which were mostly too light."}, "notes": ["A carrier's mass is the harmonic mean over directions.", "The distance to the next band is the least at one k-point, among the states within 0.1 eV of the edge.", "Spin–orbit coupling on its heavy atoms can change the masses markedly.", "Coordinates of k are in the reciprocal axes of the conventional cell.", "The remaining notes are on the crystal's structure and ground state.", "In our tests on compounds of Rh, Ir, Pd, Pt or Au with oxygen or a halogen, the gap in r²SCAN was typically 30 to 50% narrower than HSE06's, which may itself be too wide."], "caution": "The crystal's structure or ground state is in some doubt; see the notes after the results.", "structure": {"cell": {"a": 6.446, "b": 5.356, "c": 12.142, "beta": 101.49}, "sites": [["Au", "2a", 0.1496, 0, 0.4933], ["Au", "2a", 0.3845, 0.795, 0.3032], ["Sb", "2a", 0.1013, 1.1035, 0.8211], ["Sb", "2a", 0.4625, 1.0793, 0.0779], ["O", "2a", 0.3275, 0.8419, 0.9528], ["O", "2a", 0.3009, 0.3205, 0.932], ["Se", "2a", -0.0539, 0.5328, 0.7095], ["Se", "2a", 0.3511, 0.9709, 0.6841]], "relaxed_in": "r²SCAN", "starting_structure": "a calculated one from the Open Quantum Materials Database"}, "values": {"electron_mass_mₑ": 1.5, "electron_masses_by_direction_mₑ": {"along b": 0.91, "at 9° from the normal to the ab plane": 1.4, "at 9° from a": 3.7}, "electron_density_of_states_mass_mₑ": 1.8, "effective_density_of_conduction_states_at_300_K_per_cm3": 6.1e+19, "conduction_bottom_at": "zone-boundary point k = (0.5, 0, 0)", "distance_to_the_next_conduction_band_eV": 0.27, "hole_mass_mₑ": 1.2, "hole_masses_by_direction_mₑ": {"along b": 0.82, "at 5° from [10−1]": 0.86, "at 20° from the normal to the bc plane": 6.1}, "hole_density_of_states_mass_mₑ": 1.4, "effective_density_of_valence_states_at_300_K_per_cm3": 4.2e+19, "valence_top_at": "zone-boundary point k = (0.5, 0, −0.5)", "distance_to_the_next_valence_band_eV": 0.45}, "ground_state": {"method": "r²SCAN", "program": "dft", "energy_above_hull_meV_per_atom": 104, "magnetic_order": "none"}, "notes_on_the_results": {"notes": ["The remaining notes are on the crystal's structure and ground state.", "The crystal's relaxation moved far from the starting structure."]}, "run_times": {"this_property": ["r²SCAN single point with band energies, 5 runs (16 atoms, 24 k-points): from 12 s (bands at 46 k-points) to 87 s (bands at 320 k-points) on 16 vCPUs (AMD EPYC), summing to 5.1 min.", "BoltzTraP2, band interpolation and Boltzmann transport (16 atoms, 4 bands, 552 irreducible k-points): 5 s on 4 vCPUs (AMD EPYC).", "Together these used 82 vCPU-minutes."]}}